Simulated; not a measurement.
{"formula": "MnO2", "space_group": "I4/m", "property": "magnetocrystalline anisotropy and orbital moments", "method": {"name": "r²SCAN with spin–orbit coupling, in the projected form, by second variation, without the spins' canting", "program": "dft", "known_error": "On insulators with first-row d³ or high-spin d⁵ ions in our tests, it missed the measured anisotropy by up to 0.35 meV per magnetic atom. On eight of those in the DFT code, second variation missed by up to 0.13 meV, which was half of that crystal's measured value, and gave the wrong sign for one with a tiny anisotropy. r²SCAN has no unique form for spins that can tilt. On 60 random magnets with small cells, in the DFT code but with older PAW data and coarser k-meshes, the spin–orbit part in its multicollinear form, which we trust less, differed from the projected form's by a median of 21%, and had the other sign for 6."}, "notes": ["The anisotropy is for 0 K, and includes the dipolar energy. We haven't tested the orbital moments against measurements.", "An element's sites are numbered as they come in the structure.", "The remaining notes are on the crystal's structure and ground state.", "In our tests on oxides, the gap in r²SCAN with a U missed measured ones by 0.5 eV on average, and was about as often too wide as too narrow.", "r²SCAN+U can choose the wrong magnetic order, or give one to a crystal that really has none."], "caution": "Some of these results are doubtful; see the notes after them.", "values": {"anisotropy_constant_MJ_per_m3": -0.057, "anisotropy_energy_meV_per_magnetic_atom": -0.012, "easy_plane_at_right_angles_to": "c", "direction_is_clear_of_the_known_error": false, "orbital_moments_μB": {"spins along c": {"Mn": -0.012}, "spins along a": {"Mn": -0.014}}}, "structure": {"cell": {"a": 9.717, "c": 2.863}, "sites": [["Mn", "8h", 0.1513, 0.3323, 0], ["O", "8h", 0.0426, 0.6624, 0], ["O", "8h", 0.2966, 0.6555, 0]], "relaxed_in": "r²SCAN+U (U = 1.7 eV on Mn)", "starting_structure": "a calculated one from the Materials Project"}, "ground_state": {"method": "r²SCAN+U", "program": "dft", "energy_above_hull_meV_per_atom": 8, "magnetic_order": "antiferromagnetic"}, "notes_on_the_results": {"notes": ["In the calculated order, spins are parallel out to 2.88 Å, and opposed in all of the Mn–Mn pairs at 3.42 Å and in none at 4.39 Å. The real crystal's pattern can be another.", "Spin–orbit coupling is added to the collinear state by second variation. In r²SCAN the spin moments within atomic spheres are Mn ±2.47, O1 ±0.04 μB. This calculation leaves out the U, so its moments and gap differ from the ground state's. Without spin–orbit coupling, and on a rough k-mesh, the gap is about 1.6 eV.", "The spins come out lying in the plane at right angles to c. Along c they cost 0.0120 meV per magnetic atom more, so K = −0.057 MJ/m³. K is less than semilocal functionals usually miss by in an insulator, so which direction is easier isn't settled.", "In meV per magnetic atom, the energy along a less that along c is made of −0.083 from spin–orbit coupling in second variation and +0.071 from the dipolar fields between the atoms (without a sample's shape). Half the change in each element's spin–orbit energy is Mn −0.080, O −0.003. That splits what two elements cause together equally between them, and would add up to the first part if second order were exact.", "Orbital moments are means over a site's atoms, projected on orthogonalised (Löwdin) atomic orbitals, in second variation, and positive where parallel to the atom's spin.", "The dipolar part is summed over the spin density of the run without spin–orbit coupling. It leaves out each atom's field on itself, taking an atom to be all the points that lie nearest to it. With touching spheres as the atoms, it would be +0.067 meV per magnetic atom, in place of +0.071.", "In its projected form, r²SCAN sees the spin density only along the direction that is being tested, so a tilt of the spins away from that direction has no exchange field. Symmetry lets the spins cant when they lie along some of these directions. The projected form leaves out the energy of that canting, which can exceed the whole anisotropy, and reverse its sign. Second variation in the multicollinear form, which includes canting but can also give an ion a false anisotropy, above all one of spin ½, would make the whole energy along a less that along c −0.0174 meV per magnetic atom, in place of −0.0120.", "The finest k-mesh has 648 points, with a smearing of 0.05 eV. The directions are compared by their free energies at that smearing. The PAW data and the cutoff, of 594 eV, are the defaults of the DFT code.", "The remaining notes are on the crystal's structure and ground state.", "The crystal lies 8 meV per atom above another structure of this formula, a measured one (COD 1514234) in space group P4_2/mnm."]}, "run_times": {"this_property": ["r²SCAN single point (12 atoms, 81 k-points, spin-polarised): 21 s on 4 vCPUs (Intel Xeon).", "NumPy and SciPy, dipolar sum over the spin density: 9 s on 4 vCPUs (Intel Xeon).", "r²SCAN single point with force-theorem magnetic anisotropy, continued from the converged state, 2 runs (12 atoms, 81 k-points, 648-point k-mesh for the non-self-consistent bands, spin-polarised): 3.3 to 4.3 min each on 4 vCPUs (Intel Xeon).", "Together these used 33 vCPU-minutes."]}}